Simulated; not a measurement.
{"material": "amorphous Sb₁₉Se₈₁", "family": "infrared chalcogenide glasses", "design": {"base": "Se", "second": "Sb", "second_percent": 19, "third": null, "third_percent": 0, "fourth": null, "fourth_percent": 0}, "nominal_atomic_percent": {"Sb": 19.0, "Se": 81.0}, "method": "A learned potential (a NEP) made 4 melts of about 100 atoms at 1400 K. The DFT code then cooled them on r²SCAN+rVV10's own forces, from 1200 to 300 K at 14 K/ps under 0.3 GPa, at Γ, with large-core PAW datasets, a cutoff of 300 eV, a smearing of 0.15 eV, steps of 10 fs and a loose convergence of the electrons. It then relaxed the atoms and the volume at 0 K, with its usual datasets. The load was chosen to bring six trial glasses near their measured densities when a learned potential cooled them. So fast a quench leaves more disorder than a real glass has, and the composition may really crystallise or unmix. The DFT code calculated the cells in r²SCAN+rVV10 at Γ, without spin. A cell counts as relaxed if no force is over 0.15 eV/Å. A learned potential proposes how the ions follow a strain or a field, and directions in which it slides are pinned. That can leave one cell's modulus a fifth too high. The moduli are Voigt's averages, an upper bound. Neighbours are counted within 0.4 Å of the sum of their covalent radii but not across four-membered rings, and their means are over the atoms. The mean bond length averages each kind of bond's median. The formation energy is from the elements' crystals, in the same build and at the same cutoff but on their own k-meshes, with no correction. The electrons' responses are plain r²SCAN's. ε∞ and the Born charges are by perturbation theory, on a shifted 2×2×2 mesh. The spectrum is the DFT code's, of independent electrons on a 2×2×2 mesh, with the empty bands raised by HSE06's shift. Tauc's line is fitted where α is 100,000 to 400,000 per cm. The index is at 1550 nm, from that spectrum alone. The index leaves out the defects' absorption, below the Tauc gap or under 0.25 eV in r²SCAN. From that cut up to the foot of the range of Tauc's fit, or to 0.2 eV above the cut if that is higher, ε₂ is capped by a curve of Tauc's form, (1 − cut/E)², which is scaled to meet the spectrum there, so that ε₂ falls to zero with no step. That shape is a choice. The index's standard error holds the cut and the cap still. A nearly gapless cell's index can be a fifth from the others'. In plain r²SCAN the mean gap of the cells is 1.23 eV at Γ, but 1.09 eV on the spectrum's mesh, so a gap at Γ can overstate a cell's band gap.", "check_against_measurements": "None of these values has been checked against measurements.", "density_g_per_cm3": {"mean": 4.627, "standard_error": 0.021, "cells": 4}, "youngs_modulus_gpa": null, "refractive_index": {"mean": 2.81, "standard_error": 0.022, "cells": 4}, "static_dielectric_constant": {"mean": 11.901, "standard_error": 0.401, "cells": 4}, "tauc_gap_ev": {"mean": 1.534, "standard_error": 0.046, "cells": 4}, "mean_coordination": {"mean": 2.204, "standard_error": 0.005, "cells": 4}, "mean_bond_length_angstrom": {"mean": 2.494, "standard_error": 0.002, "cells": 4}, "formation_energy_ev_per_atom": {"mean": -0.037, "standard_error": 0.003, "cells": 4}, "reuss_lower_bound_on_youngs_modulus_gpa": null, "neighbours": {"Sb": {"Se": {"number": 3.039, "median_distance_angstrom": 2.618}}, "Se": {"Sb": {"number": 0.711, "median_distance_angstrom": 2.618}, "Se": {"number": 1.298, "median_distance_angstrom": 2.357}}}, "spectrum": {"note": "Near and below the gap it includes the defect states that so fast a quench leaves. There one cell's transition can dominate, and so coarse a mesh can exaggerate it.", "photon_energy_ev": [0.5, 1.0, 1.5, 2.0, 2.5, 3.0, 3.5, 4.0, 4.5], "epsilon_2": [0.0, 0.0, 0.026, 1.683, 5.447, 8.015, 9.516, 10.142, 9.534]}, "each_cells_hse06_gap_between_levels_at_gamma_ev": [1.653, 1.822, 1.593, 1.817], "hse06_shift_of_the_spectrum_ev": 0.514, "each_cells_refractive_index": [2.795, 2.774, 2.874, 2.796], "notes_on_the_results": {"why_null": "Values of youngs_modulus_gpa and reuss_lower_bound_on_youngs_modulus_gpa that aren't known to be sound are left out.", "remarks": ["HSE06's highest filled and lowest empty levels at Γ may be a defect's.", "HSE06's shift is how much further apart it puts the six levels on each side of the gap, on average, than r²SCAN does.", "Tauc's line is fitted to the cells' mean r²SCAN spectrum of independent electrons, raised by HSE06's shift, where α is 100,000 to 400,000 cm⁻¹.", "The cells that have a spectrum have a mean density of 4.627 g/cm³.", "The index depends on the place and the shape of its cut. With a linear ramp from 0.2 eV below the cut to 0.2 eV above it, in place of the cap, it would be 2.816."]}, "run_times": ["melt and quench on a learned NEP in LAMMPS, and an anneal on PET-MAD-S 1.6, of which only 4 hot melts are used here, 6 runs (97 to 104 atoms): 912 to 1,562 s each on 4 vCPUs (AMD EPYC, Intel Xeon).", "r²SCAN+rVV10 dynamics in the DFT code, for one of a quench's four stages, 16 runs (97 to 104 atoms): 178 to 252 s each on one H100.", "r²SCAN+rVV10 relaxation, 4 runs (97 to 104 atoms): 94 to 275 s each on 8 vCPUs (AMD EPYC).", "r²SCAN optical spectrum and HSE06 levels in the DFT code, 4 runs (97 to 104 atoms): 321 to 391 s each on 16 vCPUs (Intel Xeon).", "r²SCAN+rVV10 elastic constants in the DFT code, with the ions' moves proposed by the learned potential PET-MAD-S 1.6, 4 runs (97 to 104 atoms): 295 to 594 s each on 16 vCPUs (AMD EPYC, Intel Xeon).", "r²SCAN response to a field in the DFT code, 4 runs (97 to 104 atoms): 20 to 25 s each on one H100.", "r²SCAN+rVV10 force constants in the DFT code, along moves proposed by the learned potential PET-MAD-S 1.6, 4 runs (97 to 104 atoms): 139 to 256 s each on 16 vCPUs (AMD EPYC, Intel Xeon)."]}